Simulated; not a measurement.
{"formula": "Sc3Ag2Ga3", "space_group": "Cmcm", "property": "orbital make-up of the electronic states", "method": {"name": "r²SCAN, with Löwdin's projections of the states", "program": "our DFT code", "known_error": "In our tests on 61 crystals, our DFT code and VASP agreed within 0.05 eV on a centre and 1 point on a share nine times in ten, but another choice of orbitals often changes a share by 10 to 60% of itself, and typically moves a centre by 0.1 eV, or by 0.3 for an early metal's d and 0.7 for a metal's p."}, "notes": ["Our DFT code projects the states on free atoms' orbitals, made orthogonal by Löwdin's method, and our own script averages over energy, so counts and shares are approximate.", "A shell's centre is the mean energy of the middle 80% of its filled states, over all its element's atoms, and its marks are the means around their 10% and 90% points. Its count includes its share of the bonds, so a formally empty shell has one too.", "Energies are from the Fermi level, and states are counted down to −12 eV, or −17 for Sc 3d, Ga 4s and Ga 4p. A shell may have gaps between its marks, so its centre is a mean and needn't be a level. Weight in a distant band can pull a mark far out, and the centre too.", "Densities of states are of both spins, and are converged to about 5%, except beside narrow peaks and in dips. Those at the Fermi level are averaged over about 0.1 eV, so beside a steep edge they take in its tail.", "The rest of the states lies in shells that aren't named, such as most elements' outer s, or in no orbital, as between the atoms. Most metals' empty p shells aren't projected on, so their neighbours' counts and shares take in part of that weight.", "The d shell of Sc is wide enough to take in part of the neighbours' states, so its weight in the filled states and at the Fermi level can be too high."], "values": {"filled_shells": {"Sc 3d": {"electrons_per_atom": 1.8, "centre_eV": -1.65, "lower_mark_eV": -5.7, "upper_mark_eV": -0.2}, "Ag 4d": {"electrons_per_atom": 9.7, "centre_eV": -5.53, "lower_mark_eV": -6.3, "upper_mark_eV": -4.6}, "Ga 4s": {"electrons_per_atom": 1.2, "centre_eV": -6.63, "lower_mark_eV": -8.8, "upper_mark_eV": -2.5}, "Ga 4p": {"electrons_per_atom": 2.7, "centre_eV": -2.46, "lower_mark_eV": -6.2, "upper_mark_eV": -0.5}}, "states_at_the_fermi_level_per_eV_per_atom": 0.58, "mean_states_per_eV_per_atom_in_ranges_from_the_fermi_level": {"−1.5 to 0 eV": 0.6, "−0.3 to 0 eV": 0.48, "0 to 0.3 eV": 0.65, "0 to 1.5 eV": 0.65}, "shares_at_the_fermi_level_percent": {"Sc 3d": 61, "Ga 4p": 26, "Ag 4d": 3, "Ga 4s": 1, "the rest": 8}, "states_at_the_fermi_level_per_eV_per_atom_of_its_element": {"Sc 3d": 0.94, "Ag 4d": 0.079, "Ga 4s": 0.02, "Ga 4p": 0.4}}, "structure": {"cell": {"a": 4.249, "b": 10.452, "c": 13.659}, "sites": [["Sc", "4c", 0, 0.1637, 0.25], ["Sc", "8f", 0, 0.4234, 0.1115], ["Ag", "8f", 0, 0.2808, 0.595], ["Ga", "4c", 0, 0.8757, 0.25], ["Ga", "8f", 0, 0.0994, 0.0484]], "relaxed_in": "r²SCAN", "starting_structure": "a calculated one from the Alexandria database"}, "ground_state": {"method": "r²SCAN", "program": "our DFT code", "energy_above_hull_meV_per_atom": 39, "magnetic_order": "none"}, "notes_on_the_results": {"notes": ["Within 1.5 eV of the Fermi level the density of states, per eV and atom and averaged over about 0.1 eV, is highest (0.79) at +1.30 eV. Within 1.5 eV of the Fermi level it is lowest (0.47) at −0.15 eV."]}, "run_times": {"this_property": ["Our DFT code, r²SCAN single point with density of states (16 atoms, 243 k-points, 1,445-point k-mesh for the density of states): 1.8 min on 16 vCPUs (Intel Xeon)."]}}